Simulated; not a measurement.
{"formula": "EuPd2Si2", "space_group": "I4/mmm", "property": "the optical frequencies, with the atoms that move in each", "method": {"name": "lattice dynamics at Γ, starting from the crystal as relaxed in LDA", "program": "our DFT code", "run_in": "LDA", "as_run": ["Our DFT code calculated the vibrations at Γ by perturbation theory in LDA, for the relaxed crystal, in its magnetic order."], "in_general": "The harmonic frequencies at the zone centre of the primitive cell are calculated in the ground state's own method and magnetic order, for a metal or an insulator. They leave out the longitudinal shift, anharmonicity and the rest of the zone, so they can't show that a crystal is stable. Against 15 or more crystals' measurements, r²SCAN's and HSE06's highest frequency was typically 2 or 3% off, more if soft. Our DFT code gives the force constants, or VASP the forces on displaced atoms, from which our own scripts take them. The scripts impose the crystal's symmetry and the acoustic sum rule, and find the modes."}, "notes": ["Our DFT code calculated the vibrations at Γ by perturbation theory in LDA, for the relaxed crystal, in its magnetic order."], "structure": {"cell": {"a": 4.124, "c": 9.877}, "sites": [["Eu", "2a", 0, 0, 0], ["Pd", "4d", 0, 0.5, 0.25], ["Si", "4e", 0, 0, 0.3801]], "relaxed_in": "LDA", "starting_structure": "a calculated one from the Materials Project"}, "values": {"lowest_optical_vibration_at_Γ_in_cm⁻¹": 114, "highest_vibration_at_Γ_without_the_longitudinal_shift_in_cm⁻¹": 385}, "notes_on_the_results": {"notes": ["Optical vibrations at Γ in cm⁻¹, each with the element that has the largest share of its kinetic energy: 114 (×2, 62% Eu), 119 (100% Pd), 124 (×2, 88% Pd), 139 (64% Eu), 278 (81% Si), 293 (×2, 85% Si), 304 (×2, 88% Si), 385 (100% Si).", "Each element's frequency in cm⁻¹, if one of its atoms moved in every primitive cell, all in step, with the other atoms held, as a root mean square over sites and directions: Eu 102, Pd 139 and Si 296. The root mean square of all the frequencies at Γ, with the three acoustic ones as zero, is 212 cm⁻¹."]}, "run_times": {"this_calculation": ["Our DFT code, LDA DFPT Γ-point phonons with their ground state (10 atoms, 576 k-points, spin-polarised): 5.3 min on 16 vCPUs (AMD EPYC)."]}}